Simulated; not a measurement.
{"formula": "NaMnCl3", "space_group": "R-3", "property": "refractive index and optical absorption", "method": {"name": "r²SCAN+U by independent particles, moved to HSE06's gap, without excitons, local fields, phonons or spin–orbit coupling", "program": "dft", "known_error": "We have no test on magnets, and in our tests on 54 other crystals with direct gaps over 1.2 eV, it missed the refractive index measured below the gap by 3% on average."}, "notes": ["In a magnet one shift for all transitions is crude, and those within an ion's own shell, which colour many such crystals, are missing.", "The onsets share the error of HSE06's gap. We have no test on such salts of divalent manganese, and in our tests on ten ionic halides without moments, to which it gave 4 to 6 eV, HSE06 was 1.1 to 2.6 eV narrower than the measured band gap.", "The remaining notes are on the crystal's structure and ground state.", "In our tests on five chlorides and bromides, the gap in r²SCAN with a U was up to 1.5 eV too narrow.", "r²SCAN+U can choose the wrong magnetic order, or give one to a crystal that really has none."], "caution": "The crystal's structure or ground state is in some doubt; see the notes after the results.", "values": {"refractive_index_at_long_wavelengths": 1.7, "electronic_permittivity": 2.89, "refractive_index_at_589_nm": 1.72, "refractive_index_at_589_nm_by_polarisation": {"across c": 1.73, "along c": 1.72}, "birefringence_at_long_wavelengths": 0.01, "birefringence_at_589_nm": 0.011, "abbe_number": 44, "onset_of_direct_absorption_at_1_per_μm_eV": 5.79, "onset_above_band_gap_eV": 0.42, "onset_of_direct_absorption_at_10_per_μm_eV": 6.61, "direct_absorption_at_589_nm_per_μm": 0, "efficiency_of_an_ideal_solar_cell_0.5_μm_thick_by_direct_absorption_percent": 0.0}, "structure": {"cell": {"a": 6.601, "c": 18.607}, "sites": [["Na", "6c", 0, 0, 0.1471], ["Mn", "6c", 0, 0, 0.3405], ["Cl", "18f", 0.0111, 0.3707, 0.9222]], "relaxed_in": "r²SCAN+U (U = 1.7 eV on Mn)", "starting_structure": "a measured one from the Crystallography Open Database"}, "ground_state": {"method": "r²SCAN+U", "program": "dft", "energy_above_hull_meV_per_atom": 5, "magnetic_order": "antiferromagnetic", "kind_of_order_is_decided_in_this_method": false}, "notes_on_the_results": {"notes": ["Every transition is moved up by 0.84 eV, which makes the least direct gap 5.40 eV, as in HSE06. The band gap in HSE06 is 5.37 eV, and without phonons nothing is absorbed between the two.", "The transition across r²SCAN+U's least direct gap is forbidden or nearly so: its Kane energy 2|p|²/m is under 0.01 eV. The first transition at that point whose mean Kane energy is 1 eV or more lies 1.58 eV higher.", "Direct absorption that is under 1 per μm, but can still matter in a thick piece, begins at the least direct gap of 5.40 eV.", "Some polarisation reaches 1 per μm at 5.67 eV, and at 6.11 eV all of them do, a spread of 0.44 eV. By axis, it is first reached at 6.11 eV across c and 5.67 eV along c. In between, the strongest absorption falls back to 0.64 per μm, at 6.07 eV.", "Up to 12 eV, the mean ε₂, smoothed, has peaks of 2.4 at 7.5 eV, 3.4 at 9.4 eV and 4.1 at 10.5 eV.", "The remaining notes are on the crystal's structure and ground state.", "The magnetic order is undecided, since the lowest states are too close to rank with confidence."]}, "run_times": {"this_property": ["HSE06 single point with band energies (20 atoms, 16 k-points, bands at 4 k-points, spin-polarised): 45 s on 16 vCPUs (AMD EPYC).", "r²SCAN+U single point with independent-particle optics, 2 runs (20 atoms, 98 k-points, spin-polarised): 28 s (1 k-point for the optics, 70 empty bands) and 12 min (107 empty bands) on 16 vCPUs (AMD EPYC).", "Together these used 3.4 vCPU-hours."]}}